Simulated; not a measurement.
{"formula": "Ni9SbAs2", "space_group": "P4/mmm", "property": "Mössbauer parameters", "of": {"nucleus": "121Sb"}, "method": {"name": "r²SCAN", "program": "dft", "known_error": "In our tests its isomer shifts missed 16 measured ones by 0.5 mm/s on average, and its quadrupole couplings missed 83 measured ones of various elements, three of them Sb's, by 10% in the median."}, "notes": ["The parameters are for atoms at rest. Velocities are for the γ ray of 37.13 keV. The coupling is eQVzz, for the ground level's tabulated quadrupole moment Q of −543 mb (Stone, IAEA, INDC(NDS)-0833, 2021).", "The hyperfine field rests on the calculated magnetic order, leaves out its orbital and dipolar parts, and isn't given as a value. At Sb in Pd₂MnSb it was 15% too large (Phys. Rev. C 13, OSTI 7362589).", "The isomer shift is against InSb, from the density at the nucleus by a straight line that is fitted to the measured shifts of 16 sites. In our tests that line put InSb itself at +0.47 mm/s, and not at zero. How well it ranks similar crystals hasn't been tested.", "Spin–orbit coupling is left out, which can move the gradients at and beside Sb. In our tests it moved some heavy elements' by next to nothing, and Bi's in Bi₂Se₃ by over half.", "The gradients are those of the magnetic state, whose order, uneven filling of the orbitals or slight distortion can give a site a gradient or an asymmetry that the structure's symmetry forbids."], "caution": "Some of these results are doubtful; see the notes after them.", "structure": {"cell": {"a": 3.617, "c": 10.762}, "sites": [["Ni", "1a", 0, 0, 0], ["Ni", "2e", 0, 0.5, 0.5], ["Ni", "2g", 0, 0, 0.3387], ["Ni", "4i", 0, 0.5, 0.1766], ["Sb", "1c", 0.5, 0.5, 0], ["As", "2h", 0.5, 0.5, 0.337]], "relaxed_in": "r²SCAN", "starting_structure": "a calculated one from the Alexandria database"}, "values": {"sites": {"Sb": {"isomer_shift_mm_per_s": 2.96, "quadrupole_coupling_mm_per_s": -0.72, "Vzz_1e21_V_per_m2": 1.65, "asymmetry": 0, "Vzz_axis": "along c", "contact_hyperfine_field_T": null}}}, "ground_state": {"method": "r²SCAN", "program": "dft", "energy_above_hull_meV_per_atom": 72, "magnetic_order": "ferromagnetic", "kind_of_order_is_decided_in_this_method": false}, "notes_on_the_results": {"notes": ["At Sb, a coarser mesh of k-points changes the quadrupole coupling by 0.11 mm/s.", "At Sb the calculation gives a contact hyperfine field of +9.8 T, counted as positive along the crystal's net spin moment.", "By Löwdin's projections, Sb's valence shell holds 1.61 s and 3.62 p electrons, of which the p orbital along the axis of Vzz holds 1.21 electrons, and the two across it 1.21 each on average. These counts move charge from anions to cations, so they compare only between sites with like neighbours, and to about 0.03 electron. In our tests an imbalance of under 0.2 electron followed the gradient poorly. In a few test crystals an s electron was worth about −19 mm/s of shift, and a p electron +1.", "The remaining notes are on the crystal's structure and ground state.", "The magnetic order is undecided, since the lowest states are too close to rank with confidence. DFT often gives a metal weak moments that the real one lacks, so this one's may not be real."]}, "run_times": {"this_property": ["r²SCAN single point with electric field gradients, 2 runs (12 atoms, spin-polarised): 55 s (588 k-points) and 2.0 min (1,296 k-points) on 16 vCPUs (Intel Xeon).", "r²SCAN single point (12 atoms, 588 k-points, spin-polarised): 43 s on 16 vCPUs (AMD EPYC).", "Together these used 58 vCPU-minutes."]}}